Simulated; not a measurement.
{"formula": "La2YRh4Ga3", "space_group": "P-4m2", "property": "plasma frequency and Fermi velocity", "method": {"name": "r²SCAN", "program": "The DFT code and BoltzTraP2 26.3.1", "known_error": "In our tests on 28 metals, its plasma frequencies missed the measured ones by 13% in the median and were mostly too high, most of all in the magnets Fe and FeSn, at 1.7 and 2.6 times the measured."}, "notes": ["BoltzTraP2 interpolated the bands from 654 irreducible k-points. The sums over the Fermi surface are at 300 K, without spin–orbit coupling. The plasma frequency is Drude's, unscreened. All electrons are taken to have one mean free path λ, which isn't calculated. Correlations that make electrons heavier are left out."], "structure": {"cell": {"a": 4.302, "c": 10.903}, "sites": [["La", "2g", 0, 0.5, 0.2771], ["Y", "1a", 0, 0, 0], ["Rh", "1c", 0.5, 0.5, 0.5], ["Rh", "1d", 0, 0, 0.5], ["Rh", "2g", 0, 0.5, 0.8464], ["Ga", "1b", 0.5, 0.5, 0], ["Ga", "2g", 0, 0.5, 0.6134]], "relaxed_in": "r²SCAN", "starting_structure": "a calculated one from the Alexandria database"}, "values": {"plasma_frequency_eV": 2.98, "rms_fermi_velocity_1e5_m_per_s": 3.27, "resistivity_times_mean_free_path_1e-16_ohm_m2": 19.5, "lowest_plasma_frequency_eV": 2.81, "highest_plasma_frequency_eV": 3.28, "resistivity_times_mean_free_path_along_best_axis_1e-16_ohm_m2": 17.7, "resistivity_times_mean_free_path_along_worst_axis_1e-16_ohm_m2": 20.6}, "ground_state": {"method": "r²SCAN", "program": "dft", "energy_above_hull_meV_per_atom": 41, "magnetic_order": "none"}, "notes_on_the_results": {"notes": ["The plasma frequency is 2.81 eV in the ab plane and 3.28 along c, with a root mean square of 2.98. On their own k-mesh, these sums have 0.64 states per eV and atom at the Fermi level.", "The resistivity times λ is 20.6 × 10⁻¹⁶ Ω m² in the ab plane and 17.7 along c, with a harmonic mean of 19.5."]}, "run_times": {"this_property": ["r²SCAN single point with band energies (10 atoms, 256 k-points, bands at 50 k-points): 26 s on 4 vCPUs (AMD EPYC).", "r²SCAN single point with band energies, 6 runs (10 atoms, 256 k-points): from 14 s (bands at 105 k-points) to 38 s (bands at 654 k-points) on 16 vCPUs (AMD EPYC), summing to 2.7 min.", "BoltzTraP2, band interpolation and Boltzmann transport, 4 runs (10 atoms, 8 bands): from 5 s (50 irreducible k-points) to 13 s (654 irreducible k-points) on 4 vCPUs (Intel Xeon), summing to 32 s.", "Together these used 47 vCPU-minutes."]}}